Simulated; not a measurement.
{"material": "amorphous Nb₁₉Ti₁₂Ta₆Te₆₃ oxide", "nominal_atomic_percent": {"Nb": 6.08, "O": 68.0, "Ta": 1.92, "Te": 20.16, "Ti": 3.84}, "how_its_cells_were_made": "The learned potential PET-MAD-S 1.6 cooled 6 melts of about 100 atoms (starting temperature 2800 to 3000 K) at 62 to 65 K/ps, with its pressure corrected to DFT's, to 45% of their starting temperature, and then to 300 K in a few ps. VASP, in r²SCAN+rVV10 without spin, then relaxed each glass's atoms and volume at 0 K. Springs kept the hot anions from pairing. So fast a quench leaves more disorder than a real glass has, and the composition may really crystallise or unmix.", "cell": "Number 6 of 6. One cell's values scatter about the glass's.", "atoms_in_the_cell": {"Nb": 6, "O": 68, "Ta": 2, "Te": 20, "Ti": 4}, "structure": {"method": "A learned potential's quench, last relaxed in r²SCAN+rVV10 by our DFT code.", "cubic_cell_side_angstrom": 11.401, "positions_angstrom": {"Nb": [[11.16, 2.95, 9.04], [5.06, 8.98, 0.29], [6.24, 5.91, 4.07], [11.18, 7.79, 5.3], [0.74, 2.28, 3.53], [7.4, 11.09, 7.05]], "O": [[1.59, 9.37, 9.66], [7.46, 1.05, 0.7], [4.62, 5.5, 0.62], [0.74, 8.86, 3.73], [4.39, 4.49, 8.46], [6.47, 7.35, 11.18], [7.18, 9.65, 1.51], [5.95, 9.54, 9.99], [3.49, 10.22, 7.77], [8.59, 5.55, 0.42], [1.5, 9.62, 1.12], [1.23, 8.89, 6.85], [4.58, 5.25, 3.74], [4.68, 10.5, 1.22], [10.62, 4.4, 10.44], [2.62, 6.81, 2.34], [3.56, 7.35, 5.17], [9.4, 0.22, 7.05], [2.91, 1.43, 7.64], [6.7, 4.98, 9.87], [2.72, 1.67, 2.8], [3.25, 2.42, 0.1], [6.48, 3.5, 0.67], [9.16, 3.04, 8.25], [5.29, 5.68, 6.2], [1.36, 1.34, 5.23], [8.0, 5.64, 7.37], [10.73, 7.01, 1.69], [9.19, 2.96, 1.0], [9.7, 7.24, 4.22], [10.29, 2.37, 3.9], [3.63, 9.34, 3.72], [6.81, 3.48, 7.26], [8.39, 0.63, 2.88], [10.46, 9.6, 5.69], [9.64, 9.51, 2.56], [10.85, 8.71, 11.01], [10.19, 9.48, 8.51], [1.2, 6.72, 4.86], [3.77, 11.39, 10.2], [0.47, 0.18, 3.11], [3.51, 8.26, 11.04], [7.27, 9.36, 7.66], [10.57, 7.01, 6.89], [7.61, 0.62, 8.82], [2.58, 6.02, 7.36], [8.03, 2.0, 5.45], [1.31, 3.84, 4.14], [0.31, 2.13, 7.49], [5.44, 2.05, 2.77], [5.61, 0.33, 7.09], [5.22, 1.86, 9.41], [7.46, 4.71, 4.81], [6.35, 7.83, 4.34], [0.87, 1.82, 10.25], [3.83, 2.55, 5.24], [8.67, 10.26, 10.79], [10.51, 11.12, 0.91], [5.93, 7.14, 8.46], [5.18, 8.0, 2.01], [0.71, 2.64, 1.51], [6.85, 5.73, 2.32], [0.85, 6.73, 9.21], [9.88, 1.64, 10.02], [10.97, 4.66, 7.9], [1.75, 3.78, 8.95], [7.63, 10.88, 5.21], [1.87, 5.19, 0.24]], "Ta": [[6.16, 5.19, 8.03], [6.56, 5.46, 0.33]], "Te": [[9.2, 0.75, 4.62], [7.46, 2.48, 2.0], [3.45, 5.54, 5.65], [5.51, 9.3, 3.33], [11.0, 10.58, 7.19], [2.76, 5.3, 9.17], [3.04, 5.04, 1.63], [8.46, 3.94, 6.35], [9.18, 7.65, 2.41], [10.5, 6.3, 8.66], [2.05, 2.6, 6.45], [10.49, 10.49, 10.39], [1.37, 8.18, 11.25], [4.18, 1.25, 3.9], [8.1, 2.21, 9.62], [7.18, 8.25, 9.34], [10.17, 4.58, 0.86], [2.59, 8.65, 8.13], [4.81, 1.26, 11.15], [1.64, 1.37, 0.47]], "Ti": [[8.43, 10.83, 1.27], [2.39, 7.92, 3.76], [4.25, 0.47, 8.32], [0.12, 10.12, 2.32]]}}, "density": {"method": "The volume that VASP's r²SCAN+rVV10 gave after the learned potential's quench.", "known_error": "It was 4% from the measured density (root mean square) in 45 oxide glasses and dense films.", "g_per_cm3": 5.32}, "thermal_conductivity": {"method": "Calculated by the harmonic theory of Allen and Feldman, in r²SCAN+rVV10 without spin, by our plane-wave PAW DFT code. That relaxed the cell's atoms again at its volume, to 0.003 eV/Å, and found its force constants by perturbation theory, at 500 eV and Γ. They were interpolated to 4×4×4 wavevectors, with the long-ranged forces of the Born charges. A mode's diffusivity sums its couplings to the others by the heat flux, and we gave that sum's delta function a Gaussian's standard deviation of 0.98 meV, which is four spacings of the lower half of the modes. The modes have Bose–Einstein statistics, and the structure is frozen at every temperature. Anharmonicity, the long free paths of sound waves, any electrons' heat and a film's interfaces are left out.", "known_error": "It usually reads low, and it failed its check on films. For about 55 bulk oxide glasses at room temperature, it gave a median 0.8 of the measured value, and 0.65 to 1.1 for eight in ten. About a quarter of those were measured as diffusivities, which we multiplied by our own heat capacities. For 19 oxide and nitride films the median was 0.8 too, but that range was 0.5 to 1.6, and it predicted the changes between one laboratory's films no better than assuming none. In–Zn and In–Ga–Zn oxides read 0.45 to 0.75, and no oxide of Hf or Zr could be checked. Other temperatures are nearly unchecked, and the cold values can be much lower still, as Si₃N₄'s was at 100 K.", "cautions": ["Some of these results are doubtful; see the notes after them."], "at_300_k_w_per_m_k": 0.602, "along_x_y_and_z_at_300_k_w_per_m_k": [0.624, 0.51, 0.67], "by_temperature_w_per_m_k": {"100 K": 0.332, "150 K": 0.435, "200 K": 0.509, "250 K": 0.562, "300 K": 0.602, "400 K": 0.653, "500 K": 0.683, "600 K": 0.701}, "notes_on_the_results": {"cautions": ["In this cell, some interpolated modes away from Γ are imaginary, and are left out."]}}, "dielectric_response": {"method": "Perturbation theory in r²SCAN+rVV10 by our DFT code, on a shifted 2×2×2 mesh, with the ions' part from the harmonic modes at Γ. One soft mode can dominate that part in a cell.", "known_error": "These weren't themselves checked against measurements. In 356 oxide cells both constants were a median 2% above those of a method in VASP, whose static constant erred by about 25% against measured oxides. That one was 1.6 to 1.8 times too high for five of nine films with much La or Zr, and only 0.4 to 0.6 of the four highest measured constants, those of Nb₂O₅, SrTa₂O₆, LaLuO₃ and a bismuth borate.", "electronic_dielectric_constant": 4.68, "static_dielectric_constant": 26.8, "mean_born_charges_e": {"Nb": 6.05, "O": -2.36, "Ta": 7.39, "Te": 4.47, "Ti": 4.91}}, "run_times": ["r²SCAN+rVV10 relaxation, perturbation theory with a field and Allen–Feldman sums in our DFT code (100 atoms): 659 s on 16 vCPUs (AMD EPYC)."]}